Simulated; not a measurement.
{"series": "Core levels after adsorption of the methylaluminium chlorides on hydroxylated α-Al₂O₃(0001), with 15.3 bridging OH per nm²", "what_changes": "the number of Cl", "about": "These values are gathered from the members' own records, and the series may have further members that aren't given here. A pair of members is compared in the methods that have both. The methods disagree on it if two put it in opposite orders, each by more than any stated margin, and it's otherwise too close to tell if one is within that margin. Signs are counted likewise. A percentage is null where the mean size is within the margin. Agreement between methods doesn't show that they're right.", "quantities": [{"quantity": "Al 2p3/2 binding energy from the clean face's vacuum level, in eV", "methods_and_checks": ["Plane-wave PAW DFT in VASP 6.6.1, as the difference of total energies with and without a core hole, corrected on a surface for the hole's periodic images. Each functional takes the same structure, which r²SCAN+rVV10 in our DFT code relaxed, mostly from a learned potential's proposal. Each element's binding energies are tied to one measured line, so the functionals' agreement on their size shows little, and it's their changes between members that test them. The runs have a frozen core, and on our test molecules r²SCAN's 2p shifts of Al, Si, P and S were on average 6 to 7% larger than all-electron PySCF's, by up to 0.6 eV, and some metals' were off by as large a share or more. A small shift whose initial- and final-state parts nearly cancel can be off by a larger one. A member with unlike atoms of an element gives the sort that its note names. Unless the quantity names an element, that atom can be of another element from one member to the next, as the one that binds comes first. Outside metals each face has its own zero, its vacuum level, so a change of binding energy between faces includes that of their potentials, and spectra wouldn't show it as it stands. Members can differ in their site and coverage, and their own records have the known errors."], "members": [{"member": "AlMe3", "note": "2p3/2 of Al in AlMe3, bonded to 3 C, and to O of the surface; its sort is unchecked against measurements", "r²SCAN": 76.88, "HSE06": 76.8, "PBEsol": 76.8}, {"member": "AlMe2Cl", "note": "2p3/2 of Al in AlMe2Cl, bonded to 2 C and Cl, and to O of the surface; its sort is unchecked against measurements", "r²SCAN": 77.55, "HSE06": 77.47, "PBEsol": 77.43}, {"member": "AlMeCl2", "note": "2p3/2 of Al in AlMeCl2, bonded to C and 2 Cl, and to O of the surface; its sort is unchecked against measurements", "r²SCAN": 78.69, "HSE06": 78.62, "PBEsol": 78.51}, {"member": "AlCl3", "note": "2p3/2 of Al in AlCl3, bonded to 3 Cl, and to 3 O of the surface; its sort is unchecked against measurements", "r²SCAN": 78.7, "HSE06": 78.62, "PBEsol": 78.4}], "agreement": {"margin": 0.1, "all methods": {"on_each_member's_sign": {"agree": 4, "disagree": 0}, "on_each_pair's_order": {"agree": 5, "disagree": 0, "too_close_to_tell": 1}}, "HSE06 against r²SCAN": {"on_each_member's_sign": {"agree": 4, "disagree": 0}, "on_each_pair's_order": {"agree": 5, "disagree": 0, "too_close_to_tell": 1}, "mean_difference": -0.0775, "mean_absolute_difference_as_percent_of_the_mean_size": 0.1, "mean_absolute_difference_in_changes_between_members_as_percent_of_their_mean_size": 0.5}, "PBEsol against r²SCAN": {"on_each_member's_sign": {"agree": 4, "disagree": 0}, "on_each_pair's_order": {"agree": 5, "disagree": 0, "too_close_to_tell": 1}, "mean_difference": -0.17, "mean_absolute_difference_as_percent_of_the_mean_size": 0.2, "mean_absolute_difference_in_changes_between_members_as_percent_of_their_mean_size": 10.9}}}, {"quantity": "shift of the named atom's line from the free molecule's, in eV", "methods_and_checks": ["Plane-wave PAW DFT in VASP 6.6.1, as the difference of total energies with and without a core hole, corrected on a surface for the hole's periodic images. Each functional takes the same structure, which r²SCAN+rVV10 in our DFT code relaxed, mostly from a learned potential's proposal. Each element's binding energies are tied to one measured line, so the functionals' agreement on their size shows little, and it's their changes between members that test them. The runs have a frozen core, and on our test molecules r²SCAN's 2p shifts of Al, Si, P and S were on average 6 to 7% larger than all-electron PySCF's, by up to 0.6 eV, and some metals' were off by as large a share or more. A small shift whose initial- and final-state parts nearly cancel can be off by a larger one. A member with unlike atoms of an element gives the sort that its note names. Unless the quantity names an element, that atom can be of another element from one member to the next, as the one that binds comes first. Outside metals each face has its own zero, its vacuum level, so a change of binding energy between faces includes that of their potentials, and spectra wouldn't show it as it stands. Members can differ in their site and coverage, and their own records have the known errors."], "members": [{"member": "AlMe3", "note": "2p3/2 of Al in AlMe3, bonded to 3 C, and to O of the surface; counted from free AlMe3's Al bonded to 3 C; its sort is unchecked against measurements", "r²SCAN": -2.46, "HSE06": -2.51, "PBEsol": -2.51}, {"member": "AlMe2Cl", "note": "2p3/2 of Al in AlMe2Cl, bonded to 2 C and Cl, and to O of the surface; counted from free AlMe2Cl's Al bonded to 2 C and Cl; its sort is unchecked against measurements", "r²SCAN": -2.91, "HSE06": -2.96, "PBEsol": -2.94}, {"member": "AlMeCl2", "note": "2p3/2 of Al in AlMeCl2, bonded to C and 2 Cl, and to O of the surface; counted from free AlMeCl2's Al bonded to C and 2 Cl; its sort is unchecked against measurements", "r²SCAN": -2.85, "HSE06": -2.92, "PBEsol": -2.87}, {"member": "AlCl3", "note": "2p3/2 of Al in AlCl3, bonded to 3 Cl, and to 3 O of the surface; counted from free AlCl3's Al bonded to 3 Cl; its sort is unchecked against measurements", "r²SCAN": -3.94, "HSE06": -4.02, "PBEsol": -4.01}], "agreement": {"margin": 0.1, "all methods": {"on_each_member's_sign": {"agree": 4, "disagree": 0}, "on_each_pair's_order": {"agree": 5, "disagree": 0, "too_close_to_tell": 1}}, "HSE06 against r²SCAN": {"on_each_member's_sign": {"agree": 4, "disagree": 0}, "on_each_pair's_order": {"agree": 5, "disagree": 0, "too_close_to_tell": 1}, "mean_difference": -0.0625, "mean_absolute_difference_as_percent_of_the_mean_size": 2.1, "mean_absolute_difference_in_changes_between_members_as_percent_of_their_mean_size": 2.4}, "PBEsol against r²SCAN": {"on_each_member's_sign": {"agree": 4, "disagree": 0}, "on_each_pair's_order": {"agree": 5, "disagree": 0, "too_close_to_tell": 1}, "mean_difference": -0.0425, "mean_absolute_difference_as_percent_of_the_mean_size": 1.4, "mean_absolute_difference_in_changes_between_members_as_percent_of_their_mean_size": 3.8}}}, {"quantity": "C 1s binding energy from the clean face's vacuum level, in eV", "methods_and_checks": ["Plane-wave PAW DFT in VASP 6.6.1, as the difference of total energies with and without a core hole, corrected on a surface for the hole's periodic images. Each functional takes the same structure, which r²SCAN+rVV10 in our DFT code relaxed, mostly from a learned potential's proposal. Each element's binding energies are tied to one measured line, so the functionals' agreement on their size shows little, and it's their changes between members that test them. The runs have a frozen core, and on our test molecules r²SCAN's 2p shifts of Al, Si, P and S were on average 6 to 7% larger than all-electron PySCF's, by up to 0.6 eV, and some metals' were off by as large a share or more. A small shift whose initial- and final-state parts nearly cancel can be off by a larger one. A member with unlike atoms of an element gives the sort that its note names. Unless the quantity names an element, that atom can be of another element from one member to the next, as the one that binds comes first. Outside metals each face has its own zero, its vacuum level, so a change of binding energy between faces includes that of their potentials, and spectra wouldn't show it as it stands. Members can differ in their site and coverage, and their own records have the known errors."], "members": [{"member": "AlMe3", "note": "1s of C in AlMe3, bonded to 3 H and Al; its sort is unchecked against measurements", "r²SCAN": 287.64, "HSE06": 287.64, "PBEsol": 287.74}, {"member": "AlMe2Cl", "note": "1s of C in AlMe2Cl, bonded to 3 H and Al; its sort is unchecked against measurements", "r²SCAN": 287.38, "HSE06": 287.38, "PBEsol": 287.48}, {"member": "AlMeCl2", "note": "1s of C in AlMeCl2, bonded to 3 H and Al; its sort is unchecked against measurements", "r²SCAN": 287.77, "HSE06": 287.79, "PBEsol": 287.88}], "agreement": {"margin": 0.1, "all methods": {"on_each_member's_sign": {"agree": 3, "disagree": 0}, "on_each_pair's_order": {"agree": 3, "disagree": 0}}, "HSE06 against r²SCAN": {"on_each_member's_sign": {"agree": 3, "disagree": 0}, "on_each_pair's_order": {"agree": 3, "disagree": 0}, "mean_difference": 0.00667, "mean_absolute_difference_as_percent_of_the_mean_size": 0.0, "mean_absolute_difference_in_changes_between_members_as_percent_of_their_mean_size": 5.1}, "PBEsol against r²SCAN": {"on_each_member's_sign": {"agree": 3, "disagree": 0}, "on_each_pair's_order": {"agree": 3, "disagree": 0}, "mean_difference": 0.103, "mean_absolute_difference_as_percent_of_the_mean_size": 0.0, "mean_absolute_difference_in_changes_between_members_as_percent_of_their_mean_size": 2.6}}}, {"quantity": "shift from the substrate's own line, of a surface atom that the species has changed, in eV", "methods_and_checks": ["Plane-wave PAW DFT in VASP 6.6.1, as the difference of total energies with and without a core hole, corrected on a surface for the hole's periodic images. Each functional takes the same structure, which r²SCAN+rVV10 in our DFT code relaxed, mostly from a learned potential's proposal. Each element's binding energies are tied to one measured line, so the functionals' agreement on their size shows little, and it's their changes between members that test them. The runs have a frozen core, and on our test molecules r²SCAN's 2p shifts of Al, Si, P and S were on average 6 to 7% larger than all-electron PySCF's, by up to 0.6 eV, and some metals' were off by as large a share or more. A small shift whose initial- and final-state parts nearly cancel can be off by a larger one. A member with unlike atoms of an element gives the sort that its note names. Unless the quantity names an element, that atom can be of another element from one member to the next, as the one that binds comes first. Outside metals each face has its own zero, its vacuum level, so a change of binding energy between faces includes that of their potentials, and spectra wouldn't show it as it stands. Members can differ in their site and coverage, and their own records have the known errors."], "members": [{"member": "AlMe3", "note": "1s of surface O bonded to H and 2 Al, and to Al of the species; its sort is unchecked against measurements", "r²SCAN": 2.17, "HSE06": 2.17, "PBEsol": 2.0}, {"member": "AlMe2Cl", "note": "1s of surface O bonded to H and 2 Al, and to Al of the species; its sort is unchecked against measurements", "r²SCAN": 2.23, "HSE06": 2.23, "PBEsol": 2.06}, {"member": "AlMeCl2", "note": "1s of surface O bonded to H and Al, and to Al of the species; its sort is unchecked against measurements", "r²SCAN": 2.41, "HSE06": 2.42, "PBEsol": 2.24}, {"member": "AlCl3", "note": "1s of surface O bonded to H and 2 Al, and to Al of the species; its sort is unchecked against measurements", "r²SCAN": 1.99, "HSE06": 2.0, "PBEsol": 1.85}], "agreement": {"margin": 0.1, "all methods": {"on_each_member's_sign": {"agree": 4, "disagree": 0}, "on_each_pair's_order": {"agree": 5, "disagree": 0, "too_close_to_tell": 1}}, "HSE06 against r²SCAN": {"on_each_member's_sign": {"agree": 4, "disagree": 0}, "on_each_pair's_order": {"agree": 5, "disagree": 0, "too_close_to_tell": 1}, "mean_difference": 0.005, "mean_absolute_difference_as_percent_of_the_mean_size": 0.2, "mean_absolute_difference_in_changes_between_members_as_percent_of_their_mean_size": 3.0}, "PBEsol against r²SCAN": {"on_each_member's_sign": {"agree": 4, "disagree": 0}, "on_each_pair's_order": {"agree": 5, "disagree": 0, "too_close_to_tell": 1}, "mean_difference": -0.162, "mean_absolute_difference_as_percent_of_the_mean_size": 7.4, "mean_absolute_difference_in_changes_between_members_as_percent_of_their_mean_size": 6.8}}}, {"quantity": "Cl 2p3/2 binding energy from the clean face's vacuum level, in eV", "methods_and_checks": ["Plane-wave PAW DFT in VASP 6.6.1, as the difference of total energies with and without a core hole, corrected on a surface for the hole's periodic images. Each functional takes the same structure, which r²SCAN+rVV10 in our DFT code relaxed, mostly from a learned potential's proposal. Each element's binding energies are tied to one measured line, so the functionals' agreement on their size shows little, and it's their changes between members that test them. The runs have a frozen core, and on our test molecules r²SCAN's 2p shifts of Al, Si, P and S were on average 6 to 7% larger than all-electron PySCF's, by up to 0.6 eV, and some metals' were off by as large a share or more. A small shift whose initial- and final-state parts nearly cancel can be off by a larger one. A member with unlike atoms of an element gives the sort that its note names. Unless the quantity names an element, that atom can be of another element from one member to the next, as the one that binds comes first. Outside metals each face has its own zero, its vacuum level, so a change of binding energy between faces includes that of their potentials, and spectra wouldn't show it as it stands. Members can differ in their site and coverage, and their own records have the known errors."], "members": [{"member": "AlMe2Cl", "note": "2p3/2 of Cl in AlMe2Cl, bonded to Al; its sort is unchecked against measurements", "r²SCAN": 202.75, "HSE06": 202.69, "PBEsol": 202.8}, {"member": "AlMeCl2", "note": "2p3/2 of Cl in AlMeCl2, bonded to Al; its sort is unchecked against measurements", "r²SCAN": 203.42, "HSE06": 203.37, "PBEsol": 203.45}, {"member": "AlCl3", "note": "2p3/2 of Cl in AlCl3, bonded to Al; its sort is unchecked against measurements", "r²SCAN": 201.94, "HSE06": 201.88, "PBEsol": 202.02}], "agreement": {"margin": 0.1, "all methods": {"on_each_member's_sign": {"agree": 3, "disagree": 0}, "on_each_pair's_order": {"agree": 3, "disagree": 0}}, "HSE06 against r²SCAN": {"on_each_member's_sign": {"agree": 3, "disagree": 0}, "on_each_pair's_order": {"agree": 3, "disagree": 0}, "mean_difference": -0.0567, "mean_absolute_difference_as_percent_of_the_mean_size": 0.0, "mean_absolute_difference_in_changes_between_members_as_percent_of_their_mean_size": 0.7}, "PBEsol against r²SCAN": {"on_each_member's_sign": {"agree": 3, "disagree": 0}, "on_each_pair's_order": {"agree": 3, "disagree": 0}, "mean_difference": 0.0533, "mean_absolute_difference_as_percent_of_the_mean_size": 0.0, "mean_absolute_difference_in_changes_between_members_as_percent_of_their_mean_size": 3.4}}}]}